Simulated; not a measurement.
{"formula": "Y4ZnN3", "space_group": "P6_3/mmc", "property": "electron–phonon coupling and superconductivity", "method": {"name": "An attempt at harmonic phonons and their coupling to the electrons by linear response in r²SCAN, without spin–orbit coupling", "program": "dft", "known_error": "In our tests, several metals that have been made had an imaginary phonon in PBEsol, and of the 48 that didn't, three had one in r²SCAN."}, "notes": ["The run wasn't on the structure given, but on the one to which it relaxes again in r²SCAN without moments."], "caution": "The crystal's structure or ground state is in some doubt; see the notes after the results.", "structure": {"cell": {"a": 3.477, "c": 26.244}, "sites": [["Y", "4e", 0, 0, 0.1582], ["Y", "4f", "1/3", "2/3", 0.0525], ["Zn", "2c", "1/3", "2/3", 0.25], ["N", "2a", 0, 0, 0], ["N", "4f", "1/3", "2/3", 0.6097]], "relaxed_in": "r²SCAN", "starting_structure": "a calculated one from the Open Quantum Materials Database"}, "values": {"electron_phonon_coupling_lambda": null, "superconducting_temperature_K": null}, "ground_state": {"method": "r²SCAN", "program": "dft", "energy_above_hull_meV_per_atom": 97, "magnetic_order": "ferromagnetic", "kind_of_order_is_decided_in_this_method": false}, "notes_on_the_results": {"notes": ["No value is given. The ground state has moments, which a run in PBEsol didn't keep, and this calculation is of the crystal without them.", "In r²SCAN it has an imaginary harmonic phonon, of 4.0i meV at q = (0.5, 0, 0) in the reciprocal axes of the cell that is given. The crystal may distort, or be held by its atoms' own motion, or the functional may be wrong. A mode this small can also come from too few k-points. In that phonon, Zn has 89% of the atoms' mean square displacement. That displacement is 89% in the plane of a and b and 11% along c. Of the mean square motion between Zn and its nearest neighbours (Y), 8% is along the bonds and the rest across them.", "The remaining notes are on the crystal's structure and ground state.", "The magnetic order is undecided, since a rougher run with opposed spins, which are slight within the atomic spheres, ended near or below parallel spins and wasn't followed up. DFT often gives a metal weak moments that the real one lacks, so this one's may not be real."]}, "run_times": {"this_property": ["r²SCAN single point, 2 runs (16 atoms): 9 s (49 k-points) and 38 s (392 k-points) on 4 vCPUs (Intel Xeon).", "r²SCAN relaxation (16 atoms, 242 k-points, 5 steps): 9 s on 16 vCPUs (AMD EPYC).", "r²SCAN DFPT electron–phonon coupling with its ground state, Boltzmann resistivity and Eliashberg equations, stopped early after an imaginary phonon (16 atoms, 128 k-points, 16-point q-mesh): 4.9 min on 60 vCPUs (Intel Xeon).", "Together these used 5.0 vCPU-hours."]}}